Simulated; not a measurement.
{"property": "capture of carriers at a defect's level", "host": "SiGe, ordered as zinc blende (the real alloy is random)", "formula": "SiGe", "space_group": "F-43m", "defect": "Au on a site of Si", "symbol": "Au_Si", "level": "(+1/0)", "series": ["Capture at the levels of Au_Si in SiGe, ordered as zinc blende (the real alloy is random)", "Capture at the (+1/0) level of Au_Si in SiGe, ordered as zinc blende (the real alloy is random), alone and with a neighbouring defect", "Capture at the (+1/0) level of defects on a site of Si in SiGe, ordered as zinc blende (the real alloy is random)", "Capture at the (+1/0) level of Au on a group-IV site, in several hosts"], "method": "Every value is calculated by DFT, and not measured, in our plane-wave PAW DFT code. Each is under its method's name: the screened hybrid HSE06; DD-r²SCAN, which is r²SCAN with a share of 1/ε∞ = 0.081 of unscreened exact exchange; the middle-range hybrid HISS; or plain r²SCAN, whose gap is too narrow. The cell has 216 sites, on r²SCAN's lattice, with a shifted 2×2×2 k-mesh and smooth cutoffs centred on 360 eV (HSE06 and HISS) and 420 eV (DD-r²SCAN and r²SCAN). The defect's runs and the band edges take large frozen cores for Ge. Each charge's start came from a search of many sites, shapes and spins in r²SCAN and HSE06. HSE06 relaxed those starts. To find two states that a downhill path joins, one charge's structure is then given the other charge and relaxed. Each method relaxed both states at those spins, and followed each along the line through the minima, with closed shells kept unpolarised. Lower electronic states were searched for at both minima's structures, and not at the other points. The points take a looser SCF tolerance than the default, which moved a test's energy by under 0.2 meV. Where the carrier leaves its orbital on the defect, the difference of the two curves is extended as a straight line. Levels have Kumagai and Oba's correction (Phys. Rev. B 89, 195205), and count from that method's own band edges. Cross-sections follow Alkauskas, Yan and Van de Walle (Phys. Rev. B 90, 075202), on each method's anharmonic curves. All take HSE06's electron–phonon coupling with the bands within 26 meV of the edge, uncorrected for the cell's charge, and a point charge's Sommerfeld factor at HSE06's harmonic mean mass. That analysis is by our own code. There is no spin–orbit coupling, dispersion term, vibrational entropy or narrowing of the gap by vibrations.", "lab_check": {"result": "This kind missed most of the marks that were set before it was compared with measurements. Only its levels passed. The figures are HSE06's, mostly for Si, Ge and GaN, and no gate oxide or silicon nitride was checked.", "levels": "Passed in HSE06 and DD-r²SCAN, and missed in the other two. 55 of 57 were found, and missed by 0.13 eV on average (10% of the gap), and by up to 0.67. DD-r²SCAN's missed by 0.13, HISS's by 0.18 and r²SCAN's by 0.28. Differences within a host missed by 0.14 eV, which is 90% of their mean size, though those over 0.2 eV had the right sign in 93% of pairs. The only three in oxides (Ga₂O₃ and ZnO) were all about 0.4 eV too shallow (34 to 71% of their depth). HSE06's gaps of GaN and AlN are 8% too narrow, and the other hybrids' 5 to 16% too wide. Oxides' gaps may be further off.", "relaxation_energies": "Missed. 20 were too large by 0.17 eV on average (53% of the measured mean), as an offset and not a factor, and the other hybrids' were larger still. In GaN about 0.07 eV of that comes from how the measured ones are defined. Changes within a host were good to 28%, and those over 0.1 eV had the right sign in 96% of pairs. Ten phonon energies were 37% too low, largely as they leave out the ions beyond the cell.", "light": "Missed. All 16 energies were too low, by 0.45 eV on average (17%; DD-r²SCAN's missed by 12% and HISS's by 11%) and by up to 1.3 in ZnO, though changes over 0.2 eV within a host all had the right sign. Ten widths in GaN were within 11% on average, but their order was unreliable.", "cross_sections": "Missed badly. 30 of 44 got a value. The 16 that release under three times their relaxation energy were off by a median factor of 10, and by up to 10⁵. The other 14 were off by a median factor of about 6,000, and by up to 10¹⁰ or more, nearly all too low, as were all 7 at attractive centres.", "barriers": "Missed. The cross-sections' own had a value for only 11, which missed by 0.02 eV on average, or as much as their size. Of the 16 classical barriers on the curves, 8 were under 0.1 eV, and the rest were 0.12 to 2.3 eV. So a high barrier or a small cross-section here doesn't show that the real capture is slow."}, "known_error": "A random sample, of 69 levels of 25 defects, was repeated in HSE06 in a cell about twice as large, at one k-point. In gaps over 2 eV the levels moved by 0.3% of the gap on average, the relaxation energies by 1.5% of their mean and the barriers by 5% of theirs. In narrower gaps those were 1.3%, 7% and 27%, the last mostly in a few cases. Cross-sections typically moved under twofold, but at worst by over 10⁵ (in Ge). By the later, fuller set of those repeats, about one in nine distances between the minima, and one in seven Huang–Rhys factors, moved by 10% or more. Searching 26 crossings in all coordinates changed their barriers by about 20% of their mean, and lowered 5 by over 0.1 eV. In a small cell, VASP's HSE06 repeated 172 sums of the two relaxation energies to 0.3% of their mean in the wider gaps, and to 0.5% in the narrower. In one more it ended in another electronic state, and was 55% higher. A barrier that rests on an extended curve is rough. Searching 47 defects again, with three times the random moves, found a state that was over 0.1 eV lower at 5 of their 154 stable charges (3%), all in oxides.", "definitions": "Q is the mass-weighted distance along the straight line from the higher charge's minimum (x = 0) to the lower's (x = 1). A charge's relaxation energy is its energy at the other's structure above its own minimum. Its phonon energy is from the cell's curvature along Q about that minimum, and its Huang–Rhys factor counts the phonons in its relaxation. A barrier on the curves is the least classical energy at which the two states meet, with the carrier at its band's edge. Tunnelling or a crossing off the line can make a real activation energy far lower, and a repulsive centre's field adds to it. Marcus's is (released − λ)²/4λ, for the mean relaxation energy λ, where the two are within twofold. A capture is inverted if it releases more than the final charge's relaxation energy. Light's energies are vertical ones, between the level and that band's edge. They're given where they lie in the gap and both charges keep the carrier on the defect, and don't show that it glows. A width is at half height, for a Gaussian. It takes one vibration along the line for all those in the cell, and so is narrower than they would give wherever soft and stiff ones both take part. A cross-section is for direct capture by many phonons alone, into one final structure, and is the coefficient over √(3kT/m), with the density-of-states mass. It leaves out capture through excited or hydrogen-like states, other vibrations, Auger capture and light, so a real one can be far larger. The carrier is taken to be in its band, though many oxides trap holes by themselves. A host's atom between the sites, with an empty site beside it, has sometimes just swung aside by about 1 Å, with its bonds whole. A small v is a vacancy.", "notes_with_values_in_HSE06_unless_they_name_another_method": ["Some of these results are doubtful; see the notes after them."], "band_gap_eV": {"HSE06": 1.09, "DD-r²SCAN": 1.1, "HISS": 1.35, "r²SCAN": 0.77}, "level_above_valence_band_eV": {"HSE06": 0.17, "DD-r²SCAN": 0.19, "HISS": 0.29, "r²SCAN": 0.05}, "distance_between_the_minima_u½Å": {"HSE06": 2.27, "DD-r²SCAN": 2.12, "HISS": 3.7, "r²SCAN": 1.77}, "longest_move_of_an_atom_Å": {"HSE06": 0.1, "DD-r²SCAN": 0.09, "HISS": 0.18, "r²SCAN": 0.07}, "states": [{"charge": 1, "net_spin_μB": 2, "structure_in_HSE06": "One Au lies on a 4-fold site of Si, with 4 Ge at 2.51 Å.", "relaxation_energy_eV": {"HSE06": 0.12, "DD-r²SCAN": 0.1, "HISS": 0.16, "r²SCAN": 0.07}, "phonon_energy_meV": {"HSE06": 14, "DD-r²SCAN": 13, "HISS": 10, "r²SCAN": 11}, "Huang_Rhys_factor": {"HSE06": 8.3, "DD-r²SCAN": 7.9, "HISS": 15.0, "r²SCAN": 5.9}}, {"charge": 0, "net_spin_μB": 1, "structure_in_HSE06": "One Au lies on a 4-fold site of Si, with 4 Ge at 2.48 Å.", "relaxation_energy_eV": {"HSE06": 0.12, "DD-r²SCAN": 0.1, "HISS": 0.05, "r²SCAN": 0.05}, "phonon_energy_meV": {"HSE06": 14, "DD-r²SCAN": 14, "HISS": 11, "r²SCAN": 13}, "Huang_Rhys_factor": {"HSE06": 8.3, "DD-r²SCAN": 7.2, "HISS": 4.6, "r²SCAN": 3.9}}], "electron_capture": {"reaction": "Au_Si(+1) + e⁻ → Au_Si(0)", "centre": "attractive", "energy_released_eV": {"HSE06": 0.92, "DD-r²SCAN": 0.91, "HISS": 1.06, "r²SCAN": 0.72}, "barrier_rests_on_an_extended_curve_in": "DD-r²SCAN", "barrier_on_the_curves_eV": {"HSE06": "not found, as too few points count", "DD-r²SCAN": 1.52, "HISS": "not found, as the level stops moving", "r²SCAN": "not found, as the level stops moving"}, "Marcus's_barrier_eV": {"HSE06": 1.4, "DD-r²SCAN": 1.62, "r²SCAN": 1.91}, "emitted_light_eV": {"HSE06": 0.8, "DD-r²SCAN": 0.81, "HISS": 1.01, "r²SCAN": 0.67}, "its_width_at_0_K_eV": {"HSE06": 0.09, "DD-r²SCAN": 0.08, "HISS": 0.04, "r²SCAN": 0.05}, "absorbed_light_that_frees_the_carrier_eV": {"HSE06": 1.03, "DD-r²SCAN": 1.01, "HISS": 1.22}, "doubts_on_the_cross_section": "An attractive centre often captures much faster through its hydrogen-like states.", "direct_multiphonon_cross_section_at_300_K_cm²": {"DD-r²SCAN": "under 1e-24"}, "in_HSE06": {"coupling_eV_per_u½Å": 0.003, "coupling_taken_at": "Au_Si(0)", "Sommerfeld_factor_at_300_K": 6.7}}, "hole_capture": {"reaction": "Au_Si(0) + h⁺ → Au_Si(+1)", "centre": "neutral", "energy_released_eV": {"HSE06": 0.17, "DD-r²SCAN": 0.19, "HISS": 0.29, "r²SCAN": 0.05}, "barrier_rests_on_an_extended_curve_in": "HSE06, DD-r²SCAN and HISS", "barrier_on_the_curves_eV": {"HSE06": 0.01, "DD-r²SCAN": 0.02, "HISS": 0.04, "r²SCAN": 0.0}, "Marcus's_barrier_eV": {"HSE06": 0.01, "DD-r²SCAN": 0.02, "r²SCAN": 0.0}, "emitted_light_eV": {"HSE06": 0.06, "DD-r²SCAN": 0.08, "HISS": 0.13}, "its_width_at_0_K_eV": {"HISS": 0.1}, "absorbed_light_that_frees_the_carrier_eV": {"HSE06": 0.29, "DD-r²SCAN": 0.29, "HISS": 0.34, "r²SCAN": 0.1}, "direct_multiphonon_cross_section_at_300_K_cm²": {"HSE06": 4.2e-14, "DD-r²SCAN": 3.3e-14, "HISS": 2.5e-14, "r²SCAN": 2.1e-14}, "its_range_among_the_hybrids_in_decades": 0.2, "in_HSE06": {"coupling_eV_per_u½Å": 0.023, "coupling_taken_at": "Au_Si(+1)", "Sommerfeld_factor_at_300_K": 1.0, "coefficient_at_300_K_cm³_per_s": 7.3e-07, "cross_section_cm²": {"150 K": 6e-14, "450 K": 3.2e-14}, "its_activation_energy_near_300_K_eV": -0.02}}, "agreement_between_methods": {"the_level_lies": {"in the gap's lower half": "HSE06, DD-r²SCAN, HISS and r²SCAN"}, "the_electron's_capture_is": {"inverted": "HSE06, DD-r²SCAN, HISS and r²SCAN"}, "the_hole's_capture_is": {"inverted": "HSE06, DD-r²SCAN and HISS", "not inverted": "r²SCAN"}, "range_of_λ_among_the_hybrids_as_percent_of_its_mean": 13}, "atoms_in_HSE06": {"orbital_that_takes_the_carrier": "By Löwdin's projections at x = 0.5 and one k-point, which can make like atoms differ, it has 19% on Ge1 (mostly p), 11% on Ge4 (mostly p), 9% on Ge3 (mostly p) and 8% on Au1 (mostly d), and 12% on the half of the atoms that is furthest from the defect.", "bonds_and_near_distances_that_change_most_Å_from_+1_to_0": ["Ge3–Au1 2.514 → 2.479", "Ge2–Au1 2.513 → 2.479", "Ge4–Au1 2.514 → 2.483", "Ge1–Au1 2.513 → 2.482", "Ge2–Si2 2.401 → 2.426", "Si1–Ge3 2.403 → 2.427"], "columns": "atom | place at x = 0, in Å from the defect's middle | move to x = 1, in Å | moments at x = 0 and 1, in μB", "nearest_atoms": ["Au1 | 0.00 0.00 0.00 | 0.00 -0.01 0.00 | 0.36 0.17", "Ge1 | -1.48 1.39 1.48 | 0.05 -0.06 0.05 | 0.17 0.09", "Ge2 | 1.48 -1.39 1.48 | -0.05 0.07 0.06 | 0.17 0.08", "Ge3 | -1.48 -1.39 -1.48 | 0.05 0.07 -0.05 | 0.17 0.08", "Ge4 | 1.48 1.39 -1.48 | -0.05 -0.06 -0.05 | 0.17 0.08", "Si1 | -2.78 -2.76 0.01 | 0.05 0.05 -0.03 | 0.02 0.02", "Si2 | 2.78 -2.76 -0.01 | -0.05 0.05 0.03 | 0.03 0.02"]}, "curves_in_HSE06": {"columns": "x | Q in u½Å | the cell's energy in eV above its own minimum, of Au_Si(+1) | of Au_Si(0). Brackets mark a point that the curve leaves out, as one charge's electrons are changing their state there or before it, and a dash one that wasn't obtained.", "points": ["-5.13 | -11.66 | (2.603) | –", "-4.13 | -9.38 | (1.545) | –", "-1.09 | -2.48 | (0.078) | (0.211)", "0.00 | 0.00 | 0.000 | 0.115", "0.25 | 0.57 | 0.007 | 0.066", "0.50 | 1.14 | 0.029 | 0.029", "0.75 | 1.71 | 0.066 | 0.007", "1.00 | 2.27 | 0.115 | 0.000", "2.08 | 4.73 | (0.454) | 0.143", "3.22 | 7.31 | (0.974) | 0.601", "4.38 | 9.96 | – | 1.398", "5.61 | 12.76 | – | 2.596"]}, "host_crystal": {"primitive_cell_Å": ["2.7734 -2.7734 0.0000", "-2.7734 0.0000 -2.7734", "2.7734 2.7734 0.0000"], "supercell_matrix": [[3, 6, 3], [3, 0, 3], [3, 0, -3]], "nearest_image_Å": 16.6, "means_over_directions_in_HSE06": {"optical_permittivity": 12.37, "static_permittivity": 12.4}, "masses_of_one_band_and_valley_in_HSE06": {"electron": {"density_of_states": 0.33, "harmonic_mean": 0.26}, "hole": {"density_of_states": 0.46, "harmonic_mean": 0.16}}}, "notes_on_the_results": {"notes_with_values_in_HSE06_unless_they_name_another_method": ["Au_Si(+1) has parallel spins that are shared among several atoms, which a hybrid's single determinant may favour too much.", "In the search for starts Au_Si(+1) had another spin within 0.1 eV, so its spin is undecided.", "At the other charge's structure Au_Si(+1) has a lower electronic state than the one whose values are given: by 0.09 eV in r²SCAN (net spin 0 μB).", "The search's lowest Au_Si(0) in HSE06 had three unpaired electrons. A distorted one with a single unpaired electron was chosen by hand instead, as the likelier real state.", "At the other charge's structure Au_Si(0) has a lower electronic state than the one whose values are given: by 0.09 eV in HSE06 (net spin 3 μB) and 0.11 eV in DD-r²SCAN (net spin 3 μB).", "In HISS and r²SCAN the level stops moving along the line before it reaches the conduction band. An excited state, which an extended curve may follow, or other motions could still take it there, so this doesn't show that electrons are captured slowly."]}, "run_times": ["HSE06 relaxation and search for lower electronic states in our DFT code, 3 runs (216 atoms): 42 to 84 s each on one H100.", "HSE06 in our DFT code: both charges' relaxations, the points of both curves, and the searches for lower electronic states (216 atoms): 574 s on one H100.", "HSE06 relaxation of the perfect supercell, and band edges in the primitive cell, in our DFT code (216 atoms): 20 s on one H200.", "HSE06 electron–phonon couplings with the band edges in our DFT code (216 atoms): 440 s on one H100.", "DD-r²SCAN in our DFT code: both charges' relaxations, the points of both curves, and the searches for lower electronic states (216 atoms): 869 s on one H100.", "DD-r²SCAN relaxation of the perfect supercell, and band edges in the primitive cell, in our DFT code (216 atoms): 20 s on one H100.", "HISS in our DFT code: both charges' relaxations, the points of both curves, and the searches for lower electronic states (216 atoms): 662 s on one H100.", "HISS relaxation of the perfect supercell, and band edges in the primitive cell, in our DFT code (216 atoms): 24 s on one H200.", "r²SCAN in our DFT code: both charges' relaxations, the points of both curves, and the searches for lower electronic states (216 atoms): 3,635 s on 32 vCPUs (AMD EPYC).", "r²SCAN relaxation of the perfect supercell, and band edges in the primitive cell, in our DFT code (216 atoms): 84 s on 32 vCPUs (Intel Xeon)."]}